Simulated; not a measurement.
{"formula": "Y4Cu7O16", "space_group": "P-1", "property": "vacancy", "of": {"defect": "O vacancy", "charge": 0}, "method": {"name": "r²SCAN supercell, relaxed in a fixed cell", "program": "dft", "known_error": "In 25 pure metals the vacancy's energy was 0.3 eV from the measured one on average and up to 1.1 eV off, and O's in twelve oxides 0.8 eV and up to 1.9; no alloy or metallic compound was checked, and of magnetic compounds only two oxides, whose O vacancies were 0.3 and 0.9 eV too high."}, "notes": ["Only the neutral defect was calculated, though in a crystal with a gap a charged one may cost less.", "An element's sites are numbered in the order in which the structure lists them.", "The remaining notes are on the crystal's structure and ground state.", "r²SCAN can choose the wrong magnetic order, or give one to a crystal that really has none."], "caution": "The crystal's structure or ground state is in some doubt; see the notes after the results.", "structure": {"cell": {"a": 6.132, "b": 10.005, "c": 10.171, "alpha": 101.65, "beta": 97.11, "gamma": 97.13}, "sites": [["Y", "2i", 0.1052, 0.686, 0.5345], ["Y", "2i", 0.1545, 0.8188, 0.2149], ["Y", "2i", 0.3468, 0.1933, 0.2807], ["Y", "2i", 0.4117, 0.3053, 0.973], ["Cu", "1a", 0, 0, 0], ["Cu", "1b", 0, 0, 0.5], ["Cu", "1c", 0, 0.5, 0], ["Cu", "1f", 0.5, 0, 0.5], ["Cu", "2i", 0.136, 0.7468, 0.8739], ["Cu", "2i", 0.2476, 0.4994, 0.7495], ["Cu", "2i", 0.2603, 0.5021, 0.2571], ["Cu", "2i", 0.266, 0.9972, 0.7623], ["Cu", "2i", 0.3631, 0.2453, 0.6217], ["O", "2i", 0.0196, 0.4893, 0.3513], ["O", "2i", 0.0605, 0.8378, 0.7411], ["O", "2i", 0.0691, 0.1742, 0.6091], ["O", "2i", 0.1129, 0.3897, 0.8545], ["O", "2i", 0.1531, 0.105, 0.9006], ["O", "2i", 0.1711, 0.3266, 0.1466], ["O", "2i", 0.2073, 0.6645, 0.0149], ["O", "2i", 0.2333, 0.0141, 0.4027], ["O", "2i", 0.2397, 0.9961, 0.1212], ["O", "2i", 0.2722, 0.3175, 0.481], ["O", "2i", 0.3339, 0.6822, 0.3573], ["O", "2i", 0.3621, 0.8983, 0.6121], ["O", "2i", 0.3807, 0.6102, 0.6534], ["O", "2i", 0.4253, 0.8152, 0.8903], ["O", "2i", 0.4526, 0.1613, 0.7639], ["O", "2i", 0.4877, 0.5161, 0.1526]], "relaxed_in": "r²SCAN", "starting_structure": "a calculated one from the Materials Project"}, "values": {"formation_energy_with_its_atom_put_in_its_element_eV": null, "element_as": null, "change_of_net_moment_muB": null}, "ground_state": {"method": "r²SCAN", "program": "dft", "energy_above_hull_meV_per_atom": 57, "magnetic_order": "ferrimagnetic"}, "notes_on_the_results": {"notes": ["Its energy isn't settled. It changes the moments of atoms over 5.0 Å away by up to 0.5 μB, so the supercell has left the crystal's magnetic state. In a supercell of 108 atoms that repeats every 11.1 Å, the calculation gave 0.18 eV for the vacancy on O2, against O₂ molecules. A lone vacancy's energy in this crystal may be very different, so nothing here counts as a value. A learned potential (PET-OMat) gave DFT its first guess.", "The remaining notes are on the crystal's structure and ground state.", "Without a U, the gap in r²SCAN of a compound with moments on an open d shell can be several times too narrow."]}, "run_times": {"this_property": ["The learned potential PET-OMat, relaxations of a supercell with a vacancy (107 atoms, 16 defect positions): 1.7 min on 16 vCPUs (AMD EPYC).", "r²SCAN relaxation in a fixed cell, 10 runs (8 k-points, spin-polarised): from 3.6 min (107 atoms, 8 steps) to 12 min (107 atoms, 19 steps) on 16 vCPUs (Intel Xeon), summing to 71 min.", "r²SCAN single point, 23 runs (spin-polarised): from 23 s (54 atoms, 16 k-points) to 13 min (107 atoms, 45 k-points) on 16 vCPUs (Intel Xeon), summing to 73 min.", "Together these used 39 vCPU-hours.", "Its runs, timed or not, include those on the perfect crystal, but not any shared ones behind its element's energy."]}}